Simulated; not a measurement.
{"material": "amorphous Al₂SiO₅", "defect": "interstitial Li", "method": "These results are calculated by density functional theory, in the hybrid HSE06 unless a key names another functional. The film is modelled by 6 periodic cells, with no surface, which were chosen from 8 for a low energy, a wide gap and few dangling bonds. First the learned potential PET-MAD-S 1.6 quenched them from the melt at about 70 K/ps, with springs to keep hot anions from pairing. r²SCAN then aged each by keeping whichever of over 100 local disturbances lowered it, and r²SCAN+rVV10 relaxed it to zero stress. Plain r²SCAN then relaxed its atoms once more. Each site is a random hollow of a cell. The film only relaxes about the defect, and isn't melted or annealed with it, so an impurity that was there during growth may be bonded otherwise. The search can move the defect by a bond or more, and to another place at each charge. Our plane-wave PAW DFT code relaxed each charge at fixed volume and spin, first in r²SCAN (500 eV) from distorted starts and from the neighbouring charges' structures, and then in HSE06 (450 eV) from the best of those, at the k-point (¼, ¼, ¼), with Γ too for the band edges. Spin–orbit coupling and zero-point motion are left out. Charged cells have Kumagai and Oba's correction, and vertical levels that of Gake et al., both in our own code, with the film's dielectric constants from perturbation theory in r²SCAN, at Γ in one to three of its cells.", "known_error": "In our tests, mostly on vacancies, H and main-group guests in oxides and nitrides, a site's thermodynamic level in HSE06 moved by 0.05 eV in VASP at the same structures (root mean square), by 0.2 in a cell four times as large, and by 0.2 with 60% more starts, which moved a mean of six sites by 0.1. Most hardly moved, and a few by 1 eV or more. Those starts moved HSE06's vertical levels by 0.4 eV, and formation energies in both HSE06 and r²SCAN by 0.2, apart from two sites in Si₃N₄. Where we compared them, HSE06's gaps of such cells lay from about 1.5 eV under measured ones (SiO₂ and AlN) to about 1 over (Nb₂O₅), so whether a level near an edge is in a real film's gap isn't settled.", "check_against_measurements": "In HSE06, eleven vertical levels in amorphous oxides were 0.9 eV from measured absorption, photoemission and detrapping energies (root mean square), which misses our bar of 0.6, though an absorption also has the attraction that these leave out. The error in a change was 1.2 eV, against 2.1 for predicting none. HSE06's thermodynamic levels in two silicate glasses failed against redox potentials in melts: under 80% of pairs were in order, and changes were worse than predicting none. A melt compensates each charge and these cells don't, and the errors follow the defect's charge, by about 1 eV for each unit.", "warnings": ["Some of these results are doubtful; see the notes after them."], "definitions": "A level is the Fermi level at which two relaxed charges are equal in energy, whatever barrier lies between them. A vertical level keeps the atoms of its first charge, and has no attraction between electron and hole. Each method's edges are its own highest filled and lowest empty levels of the same cell with nothing added. They can be tail states, and they and the film's own traps can lie on the miscoordinated atoms that a fast quench leaves. U is the level at which a charge gains an electron less that at which it loses one. It is given only at sites where every carrier is on or beside the defect, and the spin on the Li changes in both steps with no bond between anions made or broken, so its mean needn't be the difference of the mean levels. A carrier counts as spread if under about half of it lies in a sphere of 15 atoms' volume. So small a cell can't hold a shallow, hydrogen-like state. A state with no unpaired electron is spin-restricted. Each method has its own state of each charge, which is the lowest that it found, except that one with a spread carrier has to be 0.7 eV lower to count, and one with a carrier trapped elsewhere 0.5 eV. Charges that weren't tried can be lower, as the film itself can trap further carriers. A bond is any contact within 0.45 Å of the covalent radii's sum that no third atom bridges at over 80°. Formation energies have the Fermi level at the method's own valence edge, and exchange atoms with bcc Li. They leave out what the glass itself gained, where undoing the defect shows a gain. If the Li held all the change, its formal valence would be the charge. An atom's spin or share is that in its Voronoi cell.", "charges_tried": ["+1", "0"], "site": "5 of 6", "place_angstrom": [8.51, 8.02, 5.24], "the_host_cells_atoms_by_number_of_bonds_in_r2scan": {"Al": {"4": 16, "5": 10, "6": 2}, "O": {"2": 27, "3": 42, "4": 1}, "Si": {"4": 12, "5": 2}}, "structure_before_relaxing_made_from_the_r2scan_host": {"lattice_angstrom": [[11.009, -0.311, -0.228], [-0.307, 11.011, 0.206], [-0.23, 0.211, 10.823]], "positions_angstrom": {"Al1": [6.0, 6.7, 10.81], "Al2": [8.06, 6.81, 1.91], "Al3": [0.37, 4.8, 1.29], "Al4": [4.64, 6.06, 7.25], "Al5": [0.9, 2.07, 6.9], "Al6": [4.63, 9.27, 8.98], "Al7": [7.12, 8.75, 8.77], "Al8": [1.11, 8.43, 4.56], "Al9": [6.62, 0.71, 7.56], "Al10": [6.3, 3.85, 6.67], "Al11": [0.59, 6.85, 8.9], "Al12": [0.05, 7.91, 0.75], "Al13": [3.4, 9.08, 6.55], "Al14": [-0.31, 6.62, 5.74], "Al15": [2.68, 6.53, 0.57], "Al16": [4.84, 7.39, 2.57], "Al17": [1.22, 1.0, 9.64], "Al18": [4.71, 1.25, 10.15], "Al19": [0.21, 3.63, 4.38], "Al20": [6.1, 2.86, 4.04], "Al21": [9.0, 5.83, 9.9], "Al22": [4.12, 9.52, 1.2], "Al23": [1.09, 2.27, 1.63], "Al24": [0.47, 10.27, 6.88], "Al25": [3.29, 3.5, 5.77], "Al26": [4.14, 1.19, 2.29], "Al27": [9.71, 8.65, 3.17], "Al28": [2.98, 5.96, 4.7], "O29": [5.08, 4.39, 8.02], "O30": [6.64, 10.28, 4.28], "O31": [3.37, 5.22, 1.55], "O32": [9.57, 10.31, 3.63], "O33": [1.33, 3.64, 0.29], "O34": [3.64, 7.84, 1.3], "O35": [0.73, 3.86, 2.71], "O36": [11.27, 4.82, 8.83], "O37": [3.42, 10.2, 7.92], "O38": [9.53, 7.81, 12.54], "O39": [-0.74, 7.38, 10.05], "O40": [7.59, 7.9, 7.38], "O41": [7.44, 3.87, 5.0], "O42": [5.1, 1.23, 8.37], "O43": [0.92, 9.38, 3.14], "O44": [0.21, 7.14, 7.27], "O45": [4.15, 7.03, 4.07], "O46": [3.03, 1.08, 9.53], "O47": [4.92, 1.11, 3.83], "O48": [6.05, 10.01, 8.21], "O49": [10.23, 1.93, 3.92], "O50": [1.41, 6.71, 4.77], "O51": [5.23, 3.67, 2.74], "O52": [3.39, 5.31, 6.29], "O53": [10.36, 1.86, 0.96], "O54": [8.44, 0.55, 7.99], "O55": [6.32, 5.76, 6.58], "O56": [4.77, 2.99, 10.34], "O57": [8.71, 6.09, 5.76], "O58": [4.83, 5.66, 10.19], "O59": [2.82, 4.45, 9.2], "O60": [7.4, 10.8, 1.78], "O61": [1.57, 0.4, 7.8], "O62": [1.4, 3.33, 5.67], "O63": [1.69, 9.21, 6.05], "O64": [8.33, 5.56, 3.1], "O65": [8.27, 5.51, 8.35], "O66": [9.5, 4.51, 11.1], "O67": [4.2, 7.79, 7.51], "O68": [3.07, 4.32, 4.02], "O69": [7.25, 2.01, 3.01], "O70": [2.05, 7.24, 9.79], "O71": [1.07, 2.61, 8.75], "O72": [1.05, 0.82, 2.86], "O73": [1.0, 6.44, 1.28], "O74": [7.39, 2.65, 7.45], "O75": [6.27, 0.85, 5.9], "O76": [1.58, 0.84, 0.61], "O77": [9.24, 2.78, 9.27], "O78": [4.27, 9.83, 5.28], "O79": [5.08, 3.29, 5.51], "O80": [5.79, 8.08, 9.75], "O81": [0.28, 11.6, 5.72], "O82": [7.87, 8.38, 2.93], "O83": [10.21, 4.68, 4.69], "O84": [-0.73, 11.54, 9.81], "O85": [3.08, 2.0, 6.83], "O86": [10.14, 2.19, 6.81], "O87": [8.45, 9.37, 9.63], "O88": [7.81, 2.2, 0.4], "O89": [6.2, 6.7, 1.74], "O90": [7.98, 6.28, 0.12], "O91": [10.38, 7.8, 4.56], "O92": [9.98, 9.68, 7.44], "O93": [5.42, 9.14, 2.36], "O94": [0.95, 9.41, 0.73], "O95": [3.01, 2.53, 2.1], "O96": [3.02, 10.62, 2.09], "O97": [5.51, 1.0, 1.14], "O98": [4.38, 10.29, 10.47], "Si99": [3.69, 4.0, 2.53], "Si100": [7.77, 6.37, 7.09], "Si101": [7.14, 1.33, 1.6], "Si102": [8.93, 2.17, 7.82], "Si103": [6.91, 9.68, 2.84], "Si104": [8.55, 4.94, 4.53], "Si105": [4.4, 4.27, 9.52], "Si106": [9.3, 10.37, 8.72], "Si107": [1.29, 10.52, 1.91], "Si108": [3.41, 0.83, 7.93], "Si109": [1.3, 4.02, 9.49], "Si110": [9.34, 2.64, 0.05], "Si111": [5.34, 10.96, 4.97], "Si112": [10.85, 0.48, 3.82], "Li113": [8.51, 8.02, 5.24]}}, "gap_in_hse06_ev": 5.68, "gap_in_r2scan_ev": 4.56, "levels": [{"charges": "+1/0", "above_valence_edge_in_hse06_ev": 5.1, "below_conduction_edge_in_hse06_ev": 0.59, "above_valence_edge_in_r2scan_ev": 4.19, "notes_on_hse06": ["Here a carrier lies mainly on the film's atoms beyond the defect's first neighbours at charge 0, in a trap that the film has anyway or that the defect made."]}], "gained_by_the_glass_itself_in_hse06_ev": 0.03, "gained_by_the_glass_itself_in_r2scan_ev": 0.04, "states_in_hse06": [{"charge": "+1", "unpaired_electrons": 0, "lowest_of_the_charges_tried_at_fermi_levels": "below 5.10 eV", "formation_energy_in_r2scan_ev": -4.76, "correction_included_in_hse06_ev": 0.34, "bonds_of_the_added_Li": "O at 1.83, O at 1.95, O at 2.03, O at 2.19 Å", "unpaired_electrons_tried_in_either_method": [0], "starts": {"HSE06": 2, "r²SCAN": 8}, "largest_force_ev_per_angstrom": 0.012, "relaxed_positions_of_atoms_that_moved_over_0.15_angstrom": {"Al4": [4.61, 6.05, 7.52], "Al24": [0.6, 10.37, 6.89], "O29": [4.92, 4.04, 7.86], "O40": [7.75, 7.81, 7.44], "O44": [-0.04, 7.19, 7.29], "O55": [6.27, 5.69, 6.78], "O58": [5.03, 5.73, 9.57], "Si105": [4.45, 4.18, 9.39], "Li113": [9.47, 8.18, 6.6]}}, {"charge": "0", "unpaired_electrons": 1, "carriers": "some trapped elsewhere in the film", "lowest_of_the_charges_tried_at_fermi_levels": "above 5.10 eV", "formation_energy_in_r2scan_ev": -0.57, "bonds_of_the_added_Li": "O at 1.85, O at 1.97, O at 2.04, O at 2.18 Å", "atoms_with_most_spin": [{"atom": "Al13", "spin": 0.23, "from_the_added_atom_angstrom": 4.9, "bonds": "O at 1.71, O at 1.83, O at 1.84, O at 1.86 Å"}, {"atom": "Al8", "spin": 0.22, "from_the_added_atom_angstrom": 3.5, "bonds": "O at 1.77, O at 1.79, O at 1.81, O at 1.90 Å"}, {"atom": "Al28", "spin": 0.1, "from_the_added_atom_angstrom": 5.5, "bonds": "O at 1.70, O at 1.78, O at 1.78, O at 1.83 Å"}], "other_minima": [{"uncorrected_energy_over_this_in_hse06_ev": 0.05, "unpaired_electrons": 1}], "unpaired_electrons_tried_in_either_method": [1], "starts": {"HSE06": 3, "r²SCAN": 23}, "largest_force_ev_per_angstrom": 0.029, "relaxed_positions_of_atoms_that_moved_over_0.15_angstrom": {"Al1": [6.03, 6.68, 10.65], "Al4": [4.59, 6.06, 7.54], "Al24": [0.5, 10.41, 6.9], "Al28": [3.06, 6.12, 4.78], "O29": [4.9, 4.03, 7.86], "O40": [7.75, 7.81, 7.44], "O44": [-0.07, 7.13, 7.28], "O45": [4.36, 6.85, 3.96], "O55": [6.25, 5.69, 6.81], "O57": [8.56, 6.09, 5.74], "O58": [5.04, 5.7, 9.59], "O63": [1.56, 9.24, 6.17], "O89": [6.19, 6.65, 1.56], "Si105": [4.44, 4.16, 9.4], "Li113": [9.48, 8.17, 6.58]}}], "notes_on_the_results": {"warnings": ["HSE06 often shares a hole between two O in silica, as at five of our six sites of Al there, where spin resonance finds it on one."]}}